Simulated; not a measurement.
{"material": "amorphous SiO₂/largely crystalline HfO₂ with an oxide layer of Gd", "family": "dipole layers between amorphous silica and largely crystalline hafnia", "design": {"dopant": "Gd", "codopant": null, "share": 50}, "added_cations_1e14_per_cm2": {"Gd": 7.26}, "method": "Learned potentials made this structure. NEP89 quenched the two films, and PET-MAD relaxed them, and then, with every mass set to 25 u, melted the middle of the stack at 5000 K, held it at 3200 K for 4.5 ps, cooled it to 1400 K in 9 ps and then to 100 K, and relaxed it. r²SCAN in VASP at 420 eV (PAW, Γ point, dipole correction) then relaxed it for up to 12 steps, towards 0.12 eV/Å. Atoms tagged 0 stayed where the potentials put them, and those tagged 2 moved as one body. A threshold shift is the vacuum step of a blank, which is the same stack with a layer of HfO₂, less this stack's. The learned potential is poor for open 4f shells, so it melted Y in place of Gd, and only the DFT relaxation tells the two apart. There Gd is trivalent, with its 4f electrons held in the core, so their levels are left out of the gap. Our DFT code has no PAW file of Eu, Gd or Yb with 4f in the core, so VASP calculated these cells. The undoped ones are our DFT code's.", "check_against_measurements": "This method missed its check: for six elements, differences between mean shifts were 0.32 V off, where 0.25 was allowed and predicting no change gives 0.44. That supports a large change's direction, and not its size. The other quantities are unchecked. Measured with Gd alone, in other stacks: about −0.35 V from a cap of unknown dose, though +0.11 V without the gate's silicon overlayer (Caraveo-Frescas et al., Applied Physics Letters, 2012).", "limits": "There is no silicon channel, gate metal or fixed charge, and the layer was put at the interface by hand. The potentials have no explicit long-range electrostatics. PET-MAD's energies favour large dipoles more than r²SCAN's do, so it probably exaggerates differences between layers. The slab's free faces can set its gap. The melt's height is fixed by an assumed volume for each oxide, which the added thickness mostly repeats.", "note": "This is one small glass. Its step scatters from glass to glass by 0.6 to 1.2 V, depending on the layer, so only the mean of many is a prediction. A state's shares are of its weight inside VASP's PAW spheres, and another division would give other shares.", "zero_of_the_shifts": "The blank only adds HfO₂ to HfO₂, which should shift nothing, yet its vacuum step lies 0.26 ± 0.05 V from that of the stack with no layer, for an unknown cause. So the zero of these shifts is unsure by about that much, and those from the blank were mostly more negative than the measured ones.", "threshold_shift_of_all_cells_V": {"mean": -0.396, "standard_error": 0.07, "cells": 127, "mean_from_the_stack_with_no_layer": -0.132}, "r2SCAN": {"vacuum_step_hafnia_less_silica_eV": -0.593, "slab_gap_eV": 4.326, "highest_filled_state_shares": {"Si": 0.0, "O": 0.9, "Hf": 0.07, "Gd": 0.03}, "lowest_empty_state_shares": {"Si": 0.02, "O": 0.22, "Hf": 0.34, "Gd": 0.42}, "threshold_shift_V": -1.549, "largest_force_left_eV_per_angstrom": 0.078, "dopants": {"Gd": {"effective_coordination_number": 5.15, "oxygen_bond_angstrom": 2.284, "share_of_its_oxygens_on_Si": 0.35, "share_of_its_oxygens_on_Hf": 0.82}}, "Si_O_Si_bridges": 42, "oxygens_on_one_Si": 13, "O_O_bonds": 0}, "structure_from_the_learned_potentials": {"cell_angstrom": [10.5, 10.5, 29.0], "elements": "Si Si O O O Si O Si Si O O Si O O Si O O O O O O Si O O Si Si Si Si O O O Si O O O O Si O Si O O O O O Si O O O Si O O Si O Si O O Si O O O Si O Si O O O O O Si O Si O Hf O Hf O O O O O O O O O Hf Hf Hf Hf O O O O O O O Hf Hf Hf O O O O O Hf Hf O O O O Hf O Hf O O O Hf O Hf Hf O Hf O O Hf O O O O Hf Hf Hf O Hf O O O O O Hf O Hf O O O O O O O O Gd O Gd Gd O O Gd Gd O O O Gd O Gd Gd", "tags": "11010011101110000100101101000010011000100000001101111100010111110011101111111111112121212122211211222122222122221212212212121221212111212111122211111111111111111111", "positions_angstrom": [[9.007, 6.487, 11.675], [5.755, 7.556, 9.407], [6.332, 1.3, 5.073], [3.025, 0.151, 12.326], [5.314, 8.679, 8.28], [4.929, 1.329, 5.926], [4.254, 2.102, 11.314], [7.633, 4.196, 10.373], [6.376, 10.279, 15.422], [9.841, 3.925, 6.8], [6.062, 3.871, 10.672], [9.584, 0.401, 12.15], [1.412, 3.474, 11.329], [1.359, 10.039, 5.319], [8.41, 9.022, 7.267], [3.289, 8.158, 5.5], [5.456, 6.79, 6.296], [8.518, 6.768, 13.204], [3.045, 9.826, 7.512], [9.927, 9.384, 6.838], [4.505, 6.621, 9.894], [8.284, 3.799, 7.262], [2.248, 1.329, 9.986], [3.27, 6.607, 14.692], [10.483, 0.13, 5.965], [1.972, 5.94, 14.0], [7.74, 1.018, 5.847], [6.879, 6.454, 6.991], [4.402, 2.863, 6.007], [0.426, 1.409, 6.835], [10.463, 1.267, 11.062], [3.821, 6.833, 6.279], [3.861, 0.31, 5.236], [8.539, 3.274, 11.361], [8.207, 3.841, 14.013], [8.003, 7.577, 6.662], [0.567, 2.962, 7.226], [3.082, 6.84, 7.757], [0.953, 2.248, 10.248], [7.867, 2.301, 6.834], [8.279, 9.181, 8.859], [9.19, 0.723, 5.094], [6.716, 6.516, 8.61], [3.444, 5.372, 5.652], [4.472, 10.071, 8.286], [1.948, 3.514, 6.652], [6.578, 2.209, 12.634], [4.317, 10.345, 9.875], [2.856, 9.693, 5.882], [10.375, 5.638, 11.429], [9.056, 1.505, 13.247], [3.439, 5.818, 8.948], [6.58, 8.318, 10.582], [8.09, 2.773, 12.86], [8.104, 3.951, 8.853], [0.556, 2.949, 8.844], [3.469, 4.04, 6.602], [0.617, 6.782, 14.343], [7.447, 10.14, 6.629], [5.356, 7.931, 13.191], [5.41, 3.08, 11.938], [4.534, 3.826, 13.063], [1.394, 5.165, 11.214], [2.264, 5.873, 12.365], [3.98, 4.497, 8.107], [5.157, 0.792, 7.46], [2.103, 5.476, 9.798], [8.338, 10.282, 11.296], [3.46, 0.738, 10.892], [7.414, 4.981, 6.566], [8.086, 8.943, 10.428], [9.214, 7.9, 10.929], [7.997, 6.686, 19.755], [5.898, 7.774, 20.108], [9.249, 9.198, 17.539], [2.234, 5.805, 19.865], [6.265, 10.492, 19.541], [2.789, 2.154, 15.392], [5.781, 8.683, 15.891], [7.383, 10.184, 16.931], [7.581, 2.413, 18.026], [4.454, 0.028, 17.553], [2.453, 9.617, 23.919], [9.44, 2.534, 20.305], [2.45, 2.933, 22.393], [5.972, 9.062, 18.112], [5.95, 8.182, 22.399], [0.111, 8.857, 14.753], [4.201, 6.779, 21.913], [9.87, 3.694, 16.039], [9.452, 9.613, 23.923], [7.7, 9.301, 22.106], [2.45, 1.557, 23.866], [2.428, 4.878, 16.832], [4.235, 2.499, 18.234], [4.203, 0.268, 23.49], [0.642, 7.105, 19.767], [7.795, 1.392, 19.751], [2.451, 6.808, 23.868], [0.701, 9.3, 22.103], [0.704, 6.78, 21.912], [0.534, 8.262, 18.035], [0.701, 4.051, 22.1], [5.951, 2.934, 22.393], [7.702, 0.266, 23.492], [2.449, 4.366, 23.92], [7.699, 6.781, 21.912], [4.567, 5.234, 18.692], [4.2, 1.53, 21.909], [7.701, 5.517, 23.492], [0.703, 1.529, 21.907], [9.451, 2.933, 22.393], [6.084, 2.712, 20.219], [5.952, 4.362, 23.922], [4.224, 7.804, 17.932], [4.201, 5.517, 23.494], [7.702, 1.529, 21.908], [1.334, 3.454, 16.164], [0.702, 5.516, 23.491], [9.452, 6.804, 23.866], [0.652, 1.514, 19.655], [4.201, 4.051, 22.105], [2.55, 8.229, 20.218], [9.451, 8.183, 22.397], [9.166, 7.898, 15.807], [4.204, 9.303, 22.102], [9.451, 1.553, 23.862], [1.983, 9.152, 15.369], [2.452, 8.184, 22.396], [4.032, 6.884, 19.792], [0.702, 0.268, 23.489], [9.758, 5.797, 19.362], [6.06, 3.759, 18.429], [9.437, 0.333, 18.883], [5.95, 9.611, 23.927], [7.743, 8.014, 18.243], [9.452, 4.364, 23.92], [2.38, 2.53, 20.35], [6.917, 7.805, 14.241], [2.067, 0.199, 19.102], [4.61, 1.818, 16.304], [5.952, 1.551, 23.86], [7.702, 4.051, 22.103], [5.948, 6.802, 23.868], [6.538, 1.486, 15.597], [4.766, 0.188, 14.869], [10.403, 9.802, 12.996], [1.664, 4.32, 14.244], [5.38, 3.762, 16.441], [2.683, 4.041, 18.862], [7.406, 9.781, 14.267], [2.497, 9.244, 17.569], [8.604, 1.796, 16.154], [7.849, 5.707, 10.877], [1.055, 2.649, 18.013], [4.664, 5.866, 16.263], [3.726, 9.056, 13.901], [6.763, 6.174, 15.421], [9.45, 8.145, 20.343], [10.009, 10.417, 16.048], [8.896, 5.553, 15.182], [7.2, 5.292, 18.643], [4.127, 0.969, 19.741], [2.806, 2.664, 13.218]]}, "structure_after_r2SCAN": {"cell_angstrom": [10.5, 10.5, 29.0], "elements": "Si Si O O O Si O Si Si O O Si O O Si O O O O O O Si O O Si Si Si Si O O O Si O O O O Si O Si O O O O O Si O O O Si O O Si O Si O O Si O O O Si O Si O O O O O Si O Si O Hf O Hf O O O O O O O O O Hf Hf Hf Hf O O O O O O O Hf Hf Hf O O O O O Hf Hf O O O O Hf O Hf O O O Hf O Hf Hf O Hf O O Hf O O O O Hf Hf Hf O Hf O O O O O Hf O Hf O O O O O O O O Gd O Gd Gd O O Gd Gd O O O Gd O Gd Gd", "tags": "11010011101110000100101101000010011000100000001101111100010111110011101111111111112121212122211211222122222122221212212212121221212111212111122211111111111111111111", "positions_angstrom": [[9.083, 6.498, 11.656], [5.765, 7.562, 9.412], [6.332, 1.3, 5.073], [3.062, 0.177, 12.299], [5.314, 8.679, 8.28], [4.929, 1.329, 5.926], [4.382, 2.066, 11.285], [7.684, 4.195, 10.38], [6.513, 10.277, 15.354], [9.841, 3.925, 6.8], [6.117, 3.89, 10.696], [9.644, 0.38, 12.133], [1.432, 3.464, 11.328], [1.359, 10.039, 5.319], [8.41, 9.022, 7.267], [3.289, 8.158, 5.5], [5.456, 6.79, 6.296], [8.653, 6.818, 13.187], [3.045, 9.826, 7.512], [9.927, 9.384, 6.838], [4.51, 6.631, 9.894], [8.284, 3.799, 7.262], [2.32, 1.391, 9.964], [3.394, 6.564, 14.65], [10.483, 0.13, 5.965], [2.089, 5.9, 13.978], [7.74, 1.018, 5.847], [6.879, 6.454, 6.991], [4.402, 2.863, 6.007], [0.426, 1.409, 6.835], [10.53, 1.219, 11.028], [3.821, 6.833, 6.279], [3.861, 0.31, 5.236], [8.62, 3.23, 11.296], [8.346, 3.926, 13.889], [8.003, 7.577, 6.662], [0.567, 2.962, 7.226], [3.082, 6.84, 7.757], [0.984, 2.252, 10.24], [7.867, 2.301, 6.834], [8.279, 9.181, 8.859], [9.19, 0.723, 5.094], [6.716, 6.516, 8.61], [3.444, 5.372, 5.652], [4.472, 10.071, 8.286], [1.948, 3.514, 6.652], [6.681, 2.215, 12.639], [4.324, 10.318, 9.869], [2.856, 9.693, 5.882], [10.44, 5.646, 11.421], [9.16, 1.513, 13.224], [3.45, 5.82, 8.95], [6.603, 8.322, 10.577], [8.2, 2.782, 12.822], [8.104, 3.951, 8.853], [0.556, 2.949, 8.844], [3.469, 4.04, 6.602], [0.736, 6.75, 14.318], [7.447, 10.14, 6.629], [5.531, 7.838, 13.168], [5.496, 3.064, 11.949], [4.588, 3.773, 13.07], [1.444, 5.144, 11.213], [2.349, 5.842, 12.34], [3.98, 4.497, 8.107], [5.157, 0.792, 7.46], [2.12, 5.458, 9.784], [8.38, 10.277, 11.293], [3.509, 0.762, 10.867], [7.414, 4.981, 6.566], [8.112, 8.941, 10.427], [9.258, 7.896, 10.873], [8.173, 6.686, 19.706], [6.075, 7.773, 20.066], [9.422, 9.147, 17.496], [2.41, 5.856, 19.812], [6.463, 10.478, 19.461], [2.935, 2.137, 15.412], [5.906, 8.687, 15.83], [7.551, 10.137, 16.86], [7.716, 2.411, 17.996], [4.658, 0.026, 17.468], [2.63, 9.597, 23.85], [9.61, 2.503, 20.247], [2.628, 2.913, 22.324], [6.16, 9.061, 18.046], [6.127, 8.162, 22.33], [0.236, 8.821, 14.691], [4.378, 6.758, 21.844], [10.019, 3.618, 15.97], [9.63, 9.593, 23.854], [7.878, 9.28, 22.037], [2.627, 1.537, 23.797], [2.527, 4.868, 16.794], [4.416, 2.486, 18.191], [4.38, 0.248, 23.422], [0.817, 7.123, 19.709], [7.953, 1.393, 19.706], [2.628, 6.787, 23.799], [0.878, 9.28, 22.034], [0.881, 6.759, 21.843], [0.702, 8.24, 17.97], [0.878, 4.03, 22.031], [6.128, 2.914, 22.324], [7.879, 0.246, 23.423], [2.626, 4.345, 23.851], [7.877, 6.76, 21.844], [4.743, 5.233, 18.678], [4.377, 1.509, 21.84], [7.879, 5.497, 23.423], [0.881, 1.508, 21.838], [9.629, 2.913, 22.324], [6.262, 2.698, 20.175], [6.13, 4.342, 23.853], [4.419, 7.801, 17.881], [4.378, 5.497, 23.425], [7.88, 1.509, 21.84], [1.473, 3.419, 16.146], [0.879, 5.496, 23.422], [9.629, 6.784, 23.797], [0.806, 1.49, 19.599], [4.379, 4.031, 22.036], [2.741, 8.257, 20.153], [9.629, 8.163, 22.328], [9.301, 7.898, 15.773], [4.382, 9.283, 22.033], [9.628, 1.533, 23.793], [2.114, 9.116, 15.241], [2.63, 8.163, 22.327], [4.216, 6.901, 19.737], [0.879, 0.248, 23.42], [9.934, 5.841, 19.256], [6.214, 3.744, 18.4], [9.568, 0.352, 18.758], [6.128, 9.591, 23.858], [7.904, 7.992, 18.192], [9.629, 4.343, 23.851], [2.531, 2.473, 20.292], [7.076, 7.788, 14.234], [2.192, 0.192, 18.978], [4.78, 1.821, 16.265], [6.13, 1.531, 23.791], [7.879, 4.031, 22.034], [6.126, 6.782, 23.799], [6.694, 1.464, 15.578], [4.909, 0.202, 14.783], [10.474, 9.775, 12.958], [1.764, 4.289, 14.23], [5.538, 3.753, 16.414], [2.833, 4.046, 18.834], [7.541, 9.764, 14.201], [2.67, 9.228, 17.442], [8.8, 1.705, 16.193], [7.918, 5.698, 10.891], [1.172, 2.632, 17.978], [4.839, 5.879, 16.229], [3.881, 9.025, 13.806], [6.936, 6.175, 15.424], [9.627, 8.152, 20.282], [10.211, 10.342, 16.008], [9.084, 5.529, 15.174], [7.355, 5.264, 18.675], [4.268, 0.915, 19.687], [2.869, 2.563, 13.217]]}, "run_times": ["melt and quench of 2 cells with the learned potential PET-MAD, 64 runs (164 atoms): 2,354 to 4,982 s each on 4 vCPUs (AMD EPYC, Intel Xeon).", "r²SCAN relaxation in VASP, 128 runs (164 atoms): 1,077 to 14,718 s each on 16 vCPUs (AMD EPYC, Intel Xeon).", "HSE06 single point in VASP, 4 runs (164 atoms): 1,086 to 1,858 s each on 16 vCPUs (AMD EPYC)."]}